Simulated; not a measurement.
{"formula": "Co3Se4", "space_group": "Fd-3m", "property": "magnetic ordering temperature, exchange couplings and magnons", "method": {"name": "r²SCAN linear response, with a classical Monte Carlo", "program": "The DFT code and UppASD 6.0.2"}, "notes": ["These values belong to the calculated collinear order, which may well not be the real one, and another order would have others.", "The spins are turned slightly, with all the electrons free to relax, and the energy is mapped on E = −Σ J e·e over pairs of unit vectors, so a positive J favours parallel spins.", "The magnons are from linear spin-wave theory without anisotropy.", "The Curie–Weiss temperature is much rougher than an ordering temperature, and can have the wrong sign where couplings compete.", "A coupling's neighbours are the number of such pairs that an atom of its first site has, on average.", "With the same couplings, quantum spins S would have mean-field and Curie–Weiss temperatures (S + 1)/S times as large as these classical ones.", "An element's sites are numbered as they come in the structure.", "The remaining notes are on the crystal's structure and ground state.", "r²SCAN's large moments can open a gap in a chalcogenide or pnictide of Fe, Co or Ni that is really a metal, as FeSe is, though a real gap may also be over twice as wide.", "r²SCAN can choose the wrong magnetic order, or give one to a crystal that really has none."], "caution": "Some of these results are doubtful; see the notes after them.", "structure": {"origin_choice": 2, "cell": {"a": 9.983}, "sites": [["Co", "8a", 0.125, 0.125, 0.125], ["Co", "16d", 0.5, 0.5, 0.5], ["Se", "32e", 0.2618, 0.2618, 0.2618]], "relaxed_in": "r²SCAN", "starting_structure": "a calculated one from the Materials Project"}, "values": {"neel_temperature_K": 229, "mean_field_temperature_K": 323, "curie_weiss_temperature_K": -273, "model_keeps_the_order": true, "magnon_bandwidth_meV": 65, "fastest_magnon_speed_km_per_s": 29, "mean_spins_with_what_they_induce_μB": {"Co1": 2.52}, "chief_couplings": [{"pair": "Co1–Co1", "distance_Å": 4.32, "neighbours": 4, "spins": "opposed", "J_meV": -18.5}, {"pair": "Co1–Co1", "distance_Å": 7.06, "neighbours": 12, "spins": "parallel", "J_meV": 0.14}, {"pair": "Co1–Co1", "distance_Å": 9.98, "neighbours": 6, "spins": "parallel", "J_meV": 1.3}]}, "ground_state": {"method": "r²SCAN", "program": "dft", "energy_above_hull_meV_per_atom": 0, "magnetic_order": "antiferromagnetic", "kind_of_order_is_decided_in_this_method": false}, "notes_on_the_results": {"notes": ["In this calculation it is an insulator, with a gap of 0.46 eV. That is judged on a k-mesh, between whose points so narrow a gap may close.", "All of one atom's couplings add up to: Co1 +83.4 meV. In such a sum each counts as positive where it favours this order. The model fades them out between 7 and 14 Å, and each sum is of the faded ones, though the chief couplings are given whole. In the model, parallel spins lie 77 meV per spin above this order, with the structure held.", "In the model this order is stable against every small turn, so no spiral, canting or other order lies lower.", "The response is on a k-mesh of 125 points, with a smearing of 0.05 eV.", "The remaining notes are on the crystal's structure and ground state.", "The magnetic order is undecided, since the states that were compared may fill their orbitals differently."]}, "run_times": {"this_property": ["r²SCAN single point (14 atoms, 4×4×4 k-mesh, spin-polarised, light settings): 16 s on 4 vCPUs (Intel Xeon).", "r²SCAN single point with exchange couplings (14 atoms, 5×5×5 k-mesh, spin-polarised): 12 min on 16 vCPUs (Intel Xeon).", "UppASD, classical Heisenberg Monte Carlo temperature scan with the model's ground state and spin waves (2 spins and 86 couplings per cell, supercells of some thousands of spins): 79 s on 2 vCPUs (AMD EPYC).", "Together these used 3.3 vCPU-hours."]}}